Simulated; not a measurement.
{"material": "amorphous P₀.₆Ho₀.₄O₂.₁ on GaN", "family": "amorphous insulators on GaN and silicon carbide", "design": {"channel": "GaN", "host": "P", "guest": "Ho", "share": 0.4, "nitrogen": 0}, "what": "one cell of amorphous P₀.₆Ho₀.₄O₂.₁", "formula": "Ho14O71P20", "method": "Quenched from the melt with the learned potential PET-MAD, which also gave the vibrations, and relaxed with its cell in r²SCAN (our DFT code). The gap with vibrations is from one snapshot, so its difference from the gap at rest is noisy. A gap is at Γ. It passes over one filled level for every 20 anions, and up to as many empty ones that are spread over fewer than ten atoms. The optical permittivity is from r²SCAN in VASP.", "check_against_measurements": {"summary": "Barriers for holes were compared with 18 photoemission values from three groups, mostly of simple oxides on GaN. A change of insulator within one group's values was 0.63 eV off, against 1.03 eV for predicting no change, but among the metal oxides alone it was hardly better than predicting no change. Barriers for electrons failed the same check (1.6 eV off, no better than no change), and oxynitrides, the interface's own dipole and the other properties are unchecked.", "properties": {"barrier for holes": {"bar": "missed, with an error in a change of 0.63 eV, where 0.5 was allowed and predicting no change gives 1.03", "least_change_taken_as_resolved": "0.65 eV"}}, "failed": {"barrier for electrons": "an error in a change of 1.63 eV, against a bar of 0.50 and 1.60 for predicting no change"}}, "known_limit": "Against 12 measured cases on GaN and SiC, ten of this method's conduction edges were within about 0.8 eV, as often high as low. MgO's was about 3 eV too low, and that of an oxide of Al and Ti 1.5 eV too high. So a change in the barrier for electrons between insulators was no better than predicting none. Where our DFT code holds a lanthanide's 4f shell in the core, it uses pslibrary's PAW files with an added f projector. That projector was set by agreement with VASP, so a repeat in VASP isn't wholly independent.", "caveats": ["The learned potential treated Ho as Y. DFT has Ho with its 4f shell in the core, so the edges leave out any 4f levels.", "By our own rule, a cell is partly crystallised if its cations' strongest Bragg peak is over half a perfect crystal's. Glassy ones have 0.15 to 0.4 of it, and some lie between.", "The hybrid's gaps of these glasses can miss those of real films by about 2 eV either way. Silica's is 9.9 eV against a measured 8.9 (Afanas'ev and Stesmans, 2000), and MgO's barriers on GaN are 2.3 eV for holes and 0.1 for electrons, against a measured 1.2 and 2.8 (Supardan and colleagues, 2019)."], "quench_ps": 14.1, "partly_crystallised": false, "density_g_cm3": 4.395, "optical_permittivity_zz": 2.587, "gap_ev": {"r2scan": 5.628, "hse06": 6.742, "dielectric_dependent_pbe0": 8.871, "dielectric_dependent_pbe0_with_vibrations": 8.582}, "cations": {"Ho": {"anions_around": 6.857, "median_bond_angstrom": 2.319}, "P": {"anions_around": 4.0, "median_bond_angstrom": 1.524}}, "largest_force_left_ev_angstrom": 0.074, "structure_from_learned_potential": {"lattice_angstrom": [[11.592, 0.0, 0.0], [0.0, 11.592, 0.0], [0.0, 0.0, 11.592]], "sites_fractional": [["O", 0.651, 0.317, 0.9005], ["O", 0.1045, 0.3222, 0.8119], ["O", 0.7184, 0.618, 0.1556], ["O", 0.2123, 0.8995, 0.1775], ["O", 0.8568, 0.3167, 0.8443], ["O", 0.9993, 0.6582, 0.9756], ["O", 0.8685, 0.0661, 0.3655], ["O", 0.2622, 0.5551, 0.6288], ["P", 0.6447, 0.8878, 0.3933], ["O", 0.3528, 0.5222, 0.0688], ["P", 0.5934, 0.1186, 0.4881], ["O", 0.4898, 0.1914, 0.4762], ["O", 0.8061, 0.8685, 0.8883], ["P", 0.9295, 0.6056, 0.6545], ["P", 0.3668, 0.1952, 0.2172], ["O", 0.1296, 0.2599, 0.3576], ["Ho", 0.7881, 0.6864, 0.9316], ["O", 0.4113, 0.7167, 0.7796], ["O", 0.223, 0.0563, 0.5175], ["O", 0.5494, 0.8012, 0.3786], ["Ho", 0.9078, 0.3774, 0.1812], ["Ho", 0.8451, 0.9709, 0.1875], ["P", 0.1131, 0.2192, 0.7292], ["O", 0.813, 0.7201, 0.3287], ["O", 0.1555, 0.5537, 0.245], ["O", 0.4685, 0.4428, 0.791], ["P", 0.4939, 0.7454, 0.8757], ["O", 0.3634, 0.0957, 0.3017], ["O", 0.3559, 0.6911, 0.1976], ["O", 0.9085, 0.0274, 0.001], ["Ho", 0.9979, 0.2002, 0.9572], ["O", 0.6046, 0.3392, 0.6575], ["O", 0.9924, 0.4686, 0.3526], ["O", 0.7076, 0.9944, 0.0377], ["P", 0.3416, 0.5255, 0.5313], ["O", 0.4675, 0.9186, 0.1419], ["Ho", 0.3059, 0.2269, 0.4899], ["O", 0.1949, 0.8864, 0.3846], ["O", 0.2304, 0.2029, 0.1715], ["Ho", 0.2272, 0.7174, 0.7142], ["O", 0.8581, 0.2052, 0.5474], ["O", 0.3873, 0.2997, 0.6484], ["O", 0.7359, 0.4278, 0.2473], ["P", 0.8269, 0.6833, 0.2076], ["P", 0.6406, 0.5005, 0.198], ["Ho", 0.3534, 0.5077, 0.2842], ["Ho", 0.7361, 0.2161, 0.7177], ["O", 0.69, 0.1796, 0.4093], ["O", 0.8762, 0.2803, 0.356], ["O", 0.1199, 0.0605, 0.2956], ["P", 0.1213, 0.687, 0.9373], ["O", 0.1614, 0.5859, 0.8588], ["P", 0.1699, 0.9382, 0.518], ["P", 0.8269, 0.176, 0.4198], ["O", 0.6429, 0.0975, 0.6053], ["O", 0.2929, 0.4224, 0.4598], ["O", 0.4153, 0.7184, 0.9927], ["O", 0.3311, 0.2683, 0.9152], ["O", 0.4655, 0.488, 0.5795], ["O", 0.9382, 0.5979, 0.2002], ["O", 0.8408, 0.7775, 0.1173], ["O", 0.1439, 0.7973, 0.8733], ["P", 0.2774, 0.1512, 0.8903], ["Ho", 0.5121, 0.0156, 0.0085], ["O", 0.2308, 0.1547, 0.757], ["O", 0.0403, 0.6805, 0.3837], ["O", 0.5651, 0.0003, 0.4295], ["O", 0.2052, 0.6845, 0.0477], ["O", 0.4431, 0.1862, 0.1116], ["O", 0.8799, 0.6074, 0.7796], ["Ho", 0.0015, 0.4709, 0.8714], ["P", 0.1291, 0.9263, 0.27], ["O", 0.169, 0.1284, 0.9601], ["O", 0.3653, 0.0564, 0.8942], ["O", 0.0294, 0.6926, 0.6428], ["O", 0.2381, 0.8542, 0.5897], ["O", 0.0406, 0.9302, 0.5284], ["O", 0.5918, 0.4571, 0.0855], ["P", 0.7955, 0.9906, 0.9356], ["O", 0.0143, 0.3789, 0.0279], ["O", 0.7611, 0.0785, 0.8443], ["P", 0.4823, 0.3855, 0.674], ["O", 0.6953, 0.9256, 0.2779], ["P", 0.3347, 0.6529, 0.0742], ["O", 0.7354, 0.8724, 0.4854], ["O", 0.3617, 0.6189, 0.4419], ["O", 0.128, 0.259, 0.6031], ["O", 0.0101, 0.144, 0.755], ["O", 0.8388, 0.6391, 0.5669], ["P", 0.0434, 0.5806, 0.303], ["Ho", 0.3915, 0.8715, 0.2856], ["P", 0.7707, 0.3505, 0.9456], ["Ho", 0.9124, 0.7915, 0.481], ["O", 0.8062, 0.2742, 0.0489], ["Ho", 0.9986, 0.3489, 0.4975], ["O", 0.0055, 0.8866, 0.2644], ["O", 0.6011, 0.6698, 0.8896], ["O", 0.5466, 0.5365, 0.2792], ["O", 0.0151, 0.2004, 0.1751], ["O", 0.7992, 0.4786, 0.9687], ["Ho", 0.4661, 0.3847, 0.9642], ["O", 0.5251, 0.8705, 0.887], ["P", 0.1217, 0.1867, 0.2494], ["O", 0.9718, 0.4783, 0.6391], ["O", 0.3788, 0.3113, 0.2783]]}, "structure_after_r2scan": {"lattice_angstrom": [[10.809, -0.216, -0.149], [-0.216, 11.985, -0.139], [-0.149, -0.139, 11.863]], "sites_fractional": [["O", 0.6273, 0.3318, 0.9255], ["O", 0.1028, 0.3262, 0.8201], ["O", 0.7366, 0.6324, 0.1277], ["O", 0.1358, 0.8423, 0.2037], ["O", 0.8465, 0.3199, 0.8528], ["O", 0.0059, 0.6656, 0.9617], ["O", 0.8393, 0.1052, 0.3423], ["O", 0.2925, 0.5518, 0.616], ["P", 0.6222, 0.8825, 0.3812], ["O", 0.3059, 0.5153, 0.0484], ["P", 0.6094, 0.0992, 0.506], ["O", 0.4886, 0.1291, 0.5504], ["O", 0.8094, 0.8803, 0.9053], ["P", 0.9224, 0.5912, 0.6473], ["P", 0.3831, 0.2179, 0.2342], ["O", 0.1215, 0.2094, 0.3741], ["Ho", 0.8047, 0.7001, 0.9238], ["O", 0.4147, 0.7499, 0.7613], ["O", 0.2177, 0.044, 0.5622], ["O", 0.5009, 0.8164, 0.3822], ["Ho", 0.9242, 0.3914, 0.1824], ["Ho", 0.829, 0.9816, 0.1985], ["P", 0.106, 0.2241, 0.7414], ["O", 0.8116, 0.7023, 0.3195], ["O", 0.1983, 0.6134, 0.2472], ["O", 0.5017, 0.4576, 0.7678], ["P", 0.4943, 0.7451, 0.866], ["O", 0.3948, 0.1969, 0.3581], ["O", 0.4012, 0.6852, 0.1435], ["O", 0.9049, 0.0421, 0.0261], ["Ho", 0.986, 0.2151, 0.9714], ["O", 0.6329, 0.3172, 0.6656], ["O", 0.0467, 0.4765, 0.3318], ["O", 0.6898, 0.9948, 0.0436], ["P", 0.3452, 0.4848, 0.5208], ["O", 0.3859, 0.9302, 0.1784], ["Ho", 0.3107, 0.2027, 0.5266], ["O", 0.1853, 0.9293, 0.3868], ["O", 0.2434, 0.1664, 0.1985], ["Ho", 0.2314, 0.7081, 0.6831], ["O", 0.8842, 0.2181, 0.535], ["O", 0.3974, 0.2881, 0.6765], ["O", 0.743, 0.4482, 0.2162], ["P", 0.8471, 0.6948, 0.2007], ["P", 0.6492, 0.5303, 0.1834], ["Ho", 0.3839, 0.5155, 0.2414], ["Ho", 0.7835, 0.1932, 0.7111], ["O", 0.6738, 0.2039, 0.4401], ["O", 0.8683, 0.3135, 0.361], ["O", 0.0682, 0.0403, 0.2388], ["P", 0.1276, 0.6963, 0.9068], ["O", 0.1656, 0.592, 0.839], ["P", 0.1678, 0.9302, 0.5289], ["P", 0.8196, 0.2068, 0.4167], ["O", 0.701, 0.066, 0.5954], ["O", 0.2551, 0.3847, 0.488], ["O", 0.4279, 0.6365, 0.9339], ["O", 0.3417, 0.2737, 0.9281], ["O", 0.4771, 0.4366, 0.5563], ["O", 0.9636, 0.6104, 0.1973], ["O", 0.8703, 0.7945, 0.1279], ["O", 0.1393, 0.7961, 0.8348], ["P", 0.2785, 0.1597, 0.9073], ["Ho", 0.48, 0.0004, 0.0513], ["O", 0.2225, 0.1559, 0.7774], ["O", 0.0521, 0.6832, 0.3915], ["O", 0.5873, 0.0102, 0.4097], ["O", 0.2286, 0.7132, 0.0097], ["O", 0.4681, 0.1606, 0.1559], ["O", 0.8803, 0.6004, 0.7721], ["Ho", 0.9987, 0.4718, 0.8734], ["P", 0.0846, 0.9182, 0.2887], ["O", 0.164, 0.1436, 0.9766], ["O", 0.367, 0.0665, 0.9149], ["O", 0.0292, 0.6783, 0.6297], ["O", 0.2507, 0.8361, 0.5593], ["O", 0.033, 0.9057, 0.5471], ["O", 0.557, 0.4938, 0.0896], ["P", 0.7906, 0.9984, 0.951], ["O", 0.0246, 0.3924, 0.0286], ["O", 0.7649, 0.0828, 0.86], ["P", 0.5073, 0.37, 0.6734], ["O", 0.6718, 0.8949, 0.2622], ["P", 0.3396, 0.6378, 0.0362], ["O", 0.7188, 0.8523, 0.4679], ["O", 0.3686, 0.5534, 0.4179], ["O", 0.1247, 0.2531, 0.619], ["O", 0.9863, 0.1564, 0.7624], ["O", 0.8215, 0.6194, 0.5632], ["P", 0.0733, 0.5994, 0.2999], ["Ho", 0.3341, 0.8081, 0.2744], ["P", 0.7614, 0.3599, 0.952], ["Ho", 0.8967, 0.7715, 0.4812], ["O", 0.8064, 0.2899, 0.0525], ["Ho", 0.0352, 0.3595, 0.4906], ["O", 0.9554, 0.8939, 0.3282], ["O", 0.622, 0.7005, 0.8516], ["O", 0.5766, 0.5745, 0.2796], ["O", 0.023, 0.2252, 0.1781], ["O", 0.7993, 0.4854, 0.9645], ["Ho", 0.4563, 0.4194, 0.9372], ["O", 0.4891, 0.8419, 0.9474], ["P", 0.1154, 0.1686, 0.253], ["O", 0.9712, 0.4708, 0.6313], ["O", 0.3749, 0.3419, 0.211]]}, "run_times": ["r²SCAN and HSE06 on the channel's crystal in our DFT code (4 atoms): 11 s on 16 vCPUs (Intel Xeon).", "melt, quench and vibrations of the glass with PET-MAD, 6 runs (105 atoms): 837 to 3,979 s each on 4 vCPUs (AMD EPYC, Intel Xeon).", "r²SCAN relaxation of the glass in our DFT code, 6 runs (105 atoms): 219 to 714 s each on 16 vCPUs (Intel Xeon).", "levels of the glass in our DFT code, once with HSE06 and twice with dielectric-dependent PBE0, 6 runs (105 atoms): 305 to 453 s each on 16 vCPUs (Intel Xeon).", "melt and quench of the insulator on the channel with PET-MAD, 10 runs (289 atoms): 990 to 1,743 s each on 16 vCPUs (AMD EPYC, Intel Xeon).", "r²SCAN relaxation of the stack in our DFT code, 10 runs (379 atoms): 553 to 1,644 s each on 16 vCPUs (Intel Xeon)."]}